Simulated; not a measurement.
{"formula": "Li7Nb12O24", "space_group": "P-1", "property": "electric field gradients and quadrupole couplings", "method": {"name": "r²SCAN", "program": "dft", "known_error": "In our tests on 74 crystals, none a known magnet or with a U, 83 quadrupole couplings lay typically 10% from the measured ones, but small ones can be far off, and in four salts with nearly degenerate d orbitals Fe's Mössbauer splittings were mostly 1.6 to 3 times too large."}, "notes": ["The gradients are for atoms at rest. Vzz is the tensor's principal value of largest size. A coupling is the size of eQVzz/h, for the isotope's tabulated quadrupole moment Q (Stone, IAEA, INDC(NDS)-0833, 2021). A site's number counts its element's sites in the structure's order.", "The gradients are those of the magnetic state, whose order, uneven filling of the orbitals or slight distortion can give a site a gradient or an asymmetry that the structure's symmetry forbids. Where it makes a site's atoms differ, the largest is given. An NQR line leaves out the hyperfine field of that order, which would split it.", "The remaining notes are on the crystal's structure and ground state.", "Without a U, r²SCAN can turn an insulating oxide or halide with moments into a metal.", "r²SCAN can give a metal moments that are too large, or that the real one lacks, and can choose the wrong order."], "caution": "Some of these results are doubtful; see the notes after them.", "structure": {"cell": {"a": 5.083, "b": 8.796, "c": 10.859, "alpha": 82.25, "beta": 76.83, "gamma": 90}, "sites": [["Li", "1a", 0, 0, 0], ["Li", "2i", 0.0011, 0.3344, 0.999], ["Li", "2i", 0.2593, 0.0833, 0.4998], ["Li", "2i", 0.2597, 0.4169, 0.4996], ["Nb", "2i", 0.0391, 0.13, 0.2532], ["Nb", "2i", 0.0383, 0.4526, 0.2533], ["Nb", "2i", 0.0446, 0.7908, 0.2528], ["Nb", "2i", 0.4546, 0.708, 0.7521], ["Nb", "2i", 0.4696, 0.0425, 0.7534], ["Nb", "2i", 0.4691, 0.3729, 0.7532], ["O", "2i", 0.142, 0.6009, 0.3717], ["O", "2i", 0.1417, 0.942, 0.3715], ["O", "2i", 0.1603, 0.2713, 0.3726], ["O", "2i", 0.2221, 0.1883, 0.8696], ["O", "2i", 0.2253, 0.5192, 0.87], ["O", "2i", 0.2251, 0.8578, 0.8699], ["O", "2i", 0.2479, 0.6437, 0.1354], ["O", "2i", 0.2473, 0.9778, 0.1354], ["O", "2i", 0.2555, 0.3109, 0.135], ["O", "2i", 0.3437, 0.2278, 0.6317], ["O", "2i", 0.3592, 0.5543, 0.6305], ["O", "2i", 0.3588, 0.9026, 0.6306]], "relaxed_in": "r²SCAN", "starting_structure": "a calculated one from the Materials Project"}, "values": {"sites": {"Li1": {"Vzz_1e21_V_per_m2": 0.06, "asymmetry": 0.83, "isotope": "7Li", "quadrupole_coupling_size_MHz": 0.062, "highest_NQR_line_MHz": 0.034}, "Li2": {"Vzz_1e21_V_per_m2": 0.07, "asymmetry": 0.86, "isotope": "7Li", "quadrupole_coupling_size_MHz": 0.068, "highest_NQR_line_MHz": 0.038}, "Li3": {"Vzz_1e21_V_per_m2": 0.06, "asymmetry": 0.22, "isotope": "7Li", "quadrupole_coupling_size_MHz": 0.056, "highest_NQR_line_MHz": 0.028}, "Li4": {"Vzz_1e21_V_per_m2": 0.06, "asymmetry": 0.21, "isotope": "7Li", "quadrupole_coupling_size_MHz": 0.056, "highest_NQR_line_MHz": 0.028}, "Nb1": {"Vzz_1e21_V_per_m2": -5.56, "asymmetry": 0.42, "Vzz_axis": "at 77° to its shortest bond (to O)", "isotope": "93Nb", "quadrupole_coupling_size_MHz": 43.0, "highest_NQR_line_MHz": 7.07}, "Nb2": {"Vzz_1e21_V_per_m2": -5.42, "asymmetry": 0.47, "Vzz_axis": "at 76° to its shortest bond (to O)", "isotope": "93Nb", "quadrupole_coupling_size_MHz": 41.9, "highest_NQR_line_MHz": 6.86}, "Nb3": {"Vzz_1e21_V_per_m2": -5.74, "asymmetry": 0.71, "Vzz_axis": "at 57° to its shortest bond (to O)", "isotope": "93Nb", "quadrupole_coupling_size_MHz": 44.4, "highest_NQR_line_MHz": 7.1}, "Nb4": {"Vzz_1e21_V_per_m2": 5.72, "asymmetry": 0.64, "Vzz_axis": "at 56° to its shortest bond (to O)", "isotope": "93Nb", "quadrupole_coupling_size_MHz": 44.2, "highest_NQR_line_MHz": 7.12}, "Nb5": {"Vzz_1e21_V_per_m2": -6.89, "asymmetry": 0.65, "Vzz_axis": "at 76° to its shortest bond (to O)", "isotope": "93Nb", "quadrupole_coupling_size_MHz": 53.3, "highest_NQR_line_MHz": 8.57}, "Nb6": {"Vzz_1e21_V_per_m2": -6.67, "asymmetry": 0.73, "Vzz_axis": "at 74° to its shortest bond (to O)", "isotope": "93Nb", "quadrupole_coupling_size_MHz": 51.6, "highest_NQR_line_MHz": 8.22}, "O1": {"Vzz_1e21_V_per_m2": -2.45, "asymmetry": 0.13, "isotope": "17O", "quadrupole_coupling_size_MHz": 1.52, "highest_NQR_line_MHz": 0.454}, "O2": {"Vzz_1e21_V_per_m2": -2.51, "asymmetry": 0.09, "isotope": "17O", "quadrupole_coupling_size_MHz": 1.55, "highest_NQR_line_MHz": 0.466}, "O3": {"Vzz_1e21_V_per_m2": -1.83, "asymmetry": 0.29, "isotope": "17O", "quadrupole_coupling_size_MHz": 1.13, "highest_NQR_line_MHz": 0.333}, "O4": {"Vzz_1e21_V_per_m2": -3.02, "asymmetry": 0.14, "isotope": "17O", "quadrupole_coupling_size_MHz": 1.87, "highest_NQR_line_MHz": 0.559}, "O5": {"Vzz_1e21_V_per_m2": -2.56, "asymmetry": 0.43, "isotope": "17O", "quadrupole_coupling_size_MHz": 1.58, "highest_NQR_line_MHz": 0.46}, "O6": {"Vzz_1e21_V_per_m2": -2.62, "asymmetry": 0.42, "isotope": "17O", "quadrupole_coupling_size_MHz": 1.62, "highest_NQR_line_MHz": 0.47}, "O7": {"Vzz_1e21_V_per_m2": -2.36, "asymmetry": 0.18, "isotope": "17O", "quadrupole_coupling_size_MHz": 1.46, "highest_NQR_line_MHz": 0.436}, "O8": {"Vzz_1e21_V_per_m2": -2.43, "asymmetry": 0.15, "isotope": "17O", "quadrupole_coupling_size_MHz": 1.51, "highest_NQR_line_MHz": 0.45}, "O9": {"Vzz_1e21_V_per_m2": -1.8, "asymmetry": 0.53, "isotope": "17O", "quadrupole_coupling_size_MHz": 1.11, "highest_NQR_line_MHz": 0.318}, "O10": {"Vzz_1e21_V_per_m2": -3.22, "asymmetry": 0.14, "isotope": "17O", "quadrupole_coupling_size_MHz": 1.99, "highest_NQR_line_MHz": 0.595}, "O11": {"Vzz_1e21_V_per_m2": -2.53, "asymmetry": 0.19, "isotope": "17O", "quadrupole_coupling_size_MHz": 1.56, "highest_NQR_line_MHz": 0.466}, "O12": {"Vzz_1e21_V_per_m2": -2.58, "asymmetry": 0.19, "isotope": "17O", "quadrupole_coupling_size_MHz": 1.6, "highest_NQR_line_MHz": 0.475}}}, "ground_state": {"method": "r²SCAN", "program": "dft", "energy_above_hull_meV_per_atom": 75, "magnetic_order": "ferromagnetic", "kind_of_order_is_decided_in_this_method": false}, "notes_on_the_results": {"notes": ["At Nb2, a coarser mesh of k-points changes the gradient by 6%.", "At Nb3, a coarser mesh of k-points changes the gradient by 6%.", "By Löwdin's projections, Nb3's d orbitals hold 3.55 electrons, and dxy + dx²−y² − (dxz + dyz)/2 − dz² is −0.20, with z along the axis of Vzz; Nb5's d orbitals hold 3.57 electrons, and dxy + dx²−y² − (dxz + dyz)/2 − dz² is −0.31, with z along the axis of Vzz; Nb6's d orbitals hold 3.57 electrons, and dxy + dx²−y² − (dxz + dyz)/2 − dz² is −0.30, with z along the axis of Vzz. These counts move charge from anions to cations, so they compare only between sites with like neighbours, and to about 0.03 electron. A positive imbalance makes Vzz more positive, but uneven p orbitals, which aren't counted, often outweigh it.", "At Li1, Li2, Li3, Li4, O1, O2, O3, O4, O5, O6, O7, O8, O9, O10, O11 and O12, a coarser mesh of k-points may change the gradient by up to a quarter, or by 0.04 × 10²¹ V/m² where it is small.", "Where the asymmetry is near 1, Vzz's sign and axis say little.", "The remaining notes are on the crystal's structure and ground state.", "The magnetic order is undecided, since the lowest states are too close to rank with confidence.", "The ground state's Fermi level lies about 1.4 eV below a gap of about 0.8 eV, with 5 holes between them for every 43 atoms."]}, "run_times": {"this_property": ["r²SCAN single point with electric field gradients, 2 runs (43 atoms, spin-polarised): 3.3 min (120 k-points) and 4.8 min (224 k-points) on 16 vCPUs (AMD EPYC).", "r²SCAN single point (43 atoms, 192 k-points, spin-polarised): 5.4 min on 16 vCPUs (AMD EPYC).", "Together these used 3.6 vCPU-hours."]}}